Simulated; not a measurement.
{"formula": "La2MgAg", "space_group": "P4/mmm", "property": "Bader charges", "method": {"name": "r²SCAN, with Bader's analysis of the density", "program": "our DFT code", "known_error": "In our tests on over 100 crystals, our DFT code's and VASP's mean charges of an element differed by 0.01 e in the median, and by about 0.3 e at most, in perchlorates, where our DFT code's match a calculation with all the electrons."}, "notes": ["A Bader charge is not an oxidation state: in a salt it's usually smaller, and in an alloy it also counts how the atoms share the space.", "Our own script averages the atoms' charges, and gives any maximum of the density on a bond between two like atoms of a non-metal or metalloid to those atoms.", "Electrons between the atoms, as in an electride, count as an atom's unless the density has a maximum there."], "caution": "The crystal's structure or ground state is in some doubt; see the notes after the results.", "values": {"mean_charges_e": {"La": 0.97, "Mg": -0.5, "Ag": -1.44}, "mean_basin_volumes_Å3": {"La": 28.8, "Mg": 27.9, "Ag": 32.4}}, "structure": {"cell": {"a": 3.919, "c": 7.679}, "sites": [["La", "2g", 0, 0, 0.2631], ["Mg", "1c", 0.5, 0.5, 0], ["Ag", "1d", 0.5, 0.5, 0.5]], "relaxed_in": "r²SCAN", "starting_structure": "a calculated one from the Alexandria database"}, "ground_state": {"method": "r²SCAN", "program": "our DFT code", "energy_above_hull_meV_per_atom": 19, "magnetic_order": "none"}, "notes_on_the_results": {"notes": ["The remaining notes are on the crystal's structure and ground state.", "Learned potentials relaxed some other structures of this formula and put them higher, and DFT didn't calculate them, so one may still be lower."]}, "run_times": {"this_property": ["Our DFT code, r²SCAN single point with Bader charges (4 atoms, 1,728 k-points): 22 s on 4 vCPUs (AMD EPYC)."]}}